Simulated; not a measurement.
{"formula": "HfFe6Ge4Si2", "space_group": "P6/mmm", "property": "relaxed structure and formation energy", "method": {"name": "r²SCAN", "program": "dft", "known_error": "On magnetic metals in our tests, it missed measured formation enthalpies by 0.08 eV per atom and volumes by 2% on average. Its competing phases and elements may have used any of our builds. Put on one zero, their energies agreed within 0.13 meV per atom in nine of ten, but about one magnetic run in fifty ended in another state."}, "notes": ["A learned potential took the relaxation's first steps, and DFT finished it. No distortion of lower symmetry was looked for, except any that an order of spins or orbitals brings, so the crystal may be unstable against one.", "The values with spin–orbit coupling rest on a further run, with no atom moved and the spins started along c. All the others leave it out.", "The hull is built from a list of measured and predicted phases of these elements, in the same method. Most of those were relaxed by a learned potential and then loosely by DFT, which in a few left the potential's cell as it was.", "In our tests the cohesive energies of 22 transition metals missed by 0.4 eV per atom on average, and a compound carries its elements' errors in proportion.", "The states at the Fermi level are averaged over about 0.1 eV.", "A label such as Ge1 counts that element's sites, in the structure's order.", "Our list of phases has no other structure of this formula, so none was compared.", "r²SCAN puts the magnetic metals Cr, Fe and Co too low in energy beside many of their compounds, so one that has been made can seem unstable, most of all where that element is among its competing phases. In our tests, the formation energies of CoSb, Co₂P, Zr₂Co, HfCo₂, FeGe, FeSi and Cr₃Si lay about 0.1 to 0.2 eV per atom above measured ones, but those of Pt's alloys with Cr or Fe (CrPt₃, FePt, FePt₃ and Fe₃Pt) lay about as far below.", "r²SCAN can give a metal moments that are too large, or that the real one lacks, and can choose the wrong order."], "values": {"formation_energy_eV_per_atom": -0.258, "energy_above_hull_meV_per_atom": 0, "cohesive_energy_eV_per_atom": 4.81, "band_gap_eV": 0.0, "states_at_fermi_level_per_eV_per_atom": 0.3, "unenhanced_sommerfeld_coefficient_mJ_per_K2_per_mol_of_atoms": 0.7, "density_g_per_cm3": 8.23, "volume_Å3_per_atom": 13.35, "magnetic_order": "antiferromagnetic", "kind_of_order_is_decided_in_this_method": true, "net_moment_μB_per_formula_unit": 0.0, "formation_energy_with_spin_orbit_eV_per_atom": -0.257, "band_gap_with_spin_orbit_eV": 0.0, "states_at_fermi_level_with_spin_orbit_per_eV_per_atom": 0.3, "dimensions_of_bonding": 3, "is_polar": false, "nearest_neighbours_Å": {"Fe–Si": 2.43, "Fe–Ge": 2.51, "Ge–Ge": 2.57, "Hf–Ge": 2.72}, "neighbours": {"Hf": "2 Ge at 2.72 Å, 6 Si at 2.89 Å and 12 Fe at 3.17 Å", "Fe": "2 Si at 2.43 Å, 4 Fe at 2.50 Å, 4 Ge (2 at 2.51 and 2 at 2.62 Å) and 2 Hf at 3.17 Å [distorted icosahedron]", "Ge1": "6 Fe at 2.51 Å and 3 Ge at 2.89 Å", "Ge2": "1 Ge at 2.57 Å, 6 Fe at 2.62 Å and 1 Hf at 2.72 Å", "Si": "6 Fe at 2.43 Å, 3 Si at 2.89 Å and 3 Hf at 2.89 Å"}, "shortest_distances_of_other_pairs_Å": {"Ge–Si": 3.96}, "lowest_mixture_of_other_formulas": [{"formula": "Fe3Si", "space_group": "Pm-3n", "share_of_atoms": 0.492, "formation_energy_eV_per_atom": -0.217, "structure_is_from": "our own calculations"}, {"formula": "Ge", "share_of_atoms": 0.246}, {"formula": "HfFeGe", "space_group": "Pnma", "share_of_atoms": 0.185, "formation_energy_eV_per_atom": -0.557, "structure_is_from": "our own calculations"}, {"formula": "HfFe2Si2", "space_group": "Pbcm", "share_of_atoms": 0.077, "formation_energy_eV_per_atom": -0.535, "structure_is_from": "the Materials Project"}], "energy_above_that_mixture_meV_per_atom": -7}, "structure": {"cell": {"a": 5.003, "c": 8.005}, "sites": [["Hf", "1a", 0, 0, 0], ["Fe", "6i", 0.5, 0, 0.2436], ["Ge", "2d", "1/3", "2/3", 0.5], ["Ge", "2e", 0, 0, 0.3393], ["Si", "2c", "1/3", "2/3", 0]], "relaxed_in": "r²SCAN", "before_relaxation": {"source": "a calculated one, made by putting other elements into a structure from the Materials Project or the Crystallography Open Database and relaxing it with the learned potential PET-OMat", "space_group": "P6/mmm", "cell": {"a": 4.984, "c": 7.902}, "sites": [["Hf", "1a", 0, 0, 0], ["Fe", "6i", 0.5, 0, 0.2411], ["Ge", "2d", "1/3", "2/3", 0.5], ["Ge", "2e", 0, 0, 0.3414], ["Si", "2c", "1/3", "2/3", 0]]}}, "notes_on_the_results": {"notes": ["The formation energy is relative to hcp Hf, ferromagnetic bcc Fe, diamond Ge and diamond Si.", "The Fe₃Si in the mixture lies 15 meV per atom below a measured form, which is in space group Fm-3m (COD 9015475)."]}, "run_times": {"relaxation_and_ground_state": ["The learned potential PET-OMat, first guess at the structure, which DFT may not use (13 atoms): 13 s on 4 vCPUs (AMD EPYC).", "r²SCAN single point, 6 runs (13 atoms): from 11 s (245 k-points, light settings) to 22 s (294 k-points, spin-polarised, light settings) on 4 vCPUs (AMD EPYC), summing to 97 s.", "r²SCAN single point, 12 runs (spin-polarised): from 8 s (26 atoms, 147 k-points, light settings) to 38 s (26 atoms, 120 k-points, light settings) on 16 vCPUs (AMD EPYC), summing to 3.2 min.", "r²SCAN relaxation, 5 runs (spin-polarised): from 16 s (13 atoms, 320 k-points, 6 steps) to 91 s (26 atoms, 192 k-points, 7 steps) on 16 vCPUs (AMD EPYC), summing to 3.0 min.", "r²SCAN single point (13 atoms, 245 k-points, spin-polarised, light settings): 4.4 min on 16 vCPUs (AMD EPYC).", "r²SCAN single point with band energies (13 atoms, 600 k-points, bands at 125 k-points, spin-polarised): 28 s on 16 vCPUs (AMD EPYC).", "r²SCAN single point with density of states (13 atoms, 144 k-points, 1,152-point k-mesh for the density of states, spin-polarised): 20 s on 16 vCPUs (AMD EPYC).", "r²SCAN+SOC single point with density of states (13 atoms, 144 k-points, 1,152-point k-mesh for the density of states): 25 s on 16 vCPUs (AMD EPYC).", "Together these used 3.3 vCPU-hours."]}}